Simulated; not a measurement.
{"formula": "Rb2LiNpS4", "space_group": "P2/m", "property": "band gap", "method": {"name": "HSE06, without phonons or spin–orbit coupling", "program": "dft", "known_error": "We have no test on such magnets, and in our tests on four magnetic dioxides of actinides HSE06 missed the measured gap by 0.3 eV on average."}, "notes": ["Whether the gap is direct is judged in the zone of the magnetic cell, which is twice as large as the crystal's primitive cell and folds its bands.", "Spin–orbit coupling, which is left out, splits a partly filled f shell, and may change this gap markedly.", "The remaining notes are on the crystal's structure and ground state.", "A partly filled 5f shell has several states in r²SCAN, and a calculation can end in one that is up to 0.1 eV per atom above the lowest, with another gap and another ranking of the magnetic orders.", "The ground state's moments on neptunium are the spins alone, without the orbital moments that spin–orbit coupling brings. The real moments on neptunium, and their order, may be quite different, or they may vanish.", "r²SCAN puts the filled 5f levels of neptunium too high and the empty ones too low, so the real gap may be much wider than r²SCAN's.", "r²SCAN+rVV10 can choose the wrong magnetic order, or give one to a crystal that really has none."], "structure": {"cell": {"a": 6.665, "b": 4.093, "c": 7.873, "beta": 106.92}, "sites": [["Rb", "1a", 0, 0, 0], ["Rb", "1e", 0.5, 0.5, 0], ["Li", "1f", 0, 0.5, 0.5], ["Np", "1g", 0.5, 0, 0.5], ["S", "2m", 0.2539, 0, 0.6873], ["S", "2n", 0.2744, 0.5, 0.311]], "relaxed_in": "r²SCAN+rVV10", "starting_structure": "a calculated one from the Alexandria database"}, "values": {"band_gap_eV": 1.66, "gap_type": "direct", "least_direct_gap_eV": 1.66, "band_gap_with_spin_orbit_eV": null}, "ground_state": {"method": "r²SCAN+rVV10", "program": "dft", "energy_above_hull_meV_per_atom": 99, "band_gap_eV": 0.86, "band_gap_with_spin_orbit_eV": 0.75, "magnetic_order": "antiferromagnetic"}, "notes_on_the_results": {"notes": ["HSE06 with spin–orbit coupling isn't set up here for magnets. The change that the coupling makes in r²SCAN+rVV10 would leave a gap of 1.55 eV, but what it does to this partly filled shell there needn't hold in HSE06."]}, "run_times": {"this_property": ["HSE06 single point with band energies, 2 runs (16 atoms, 18 k-points, bands at 7 k-points, spin-polarised): 11 to 29 min each on 16 vCPUs (Intel Xeon).", "PBEsol+U single point, with its SCF unconverged (16 atoms, 8 k-points, spin-polarised): 34 s on 4 vCPUs (Intel Xeon).", "PBEsol+U single point, 2 runs (16 atoms, 8 k-points, spin-polarised): 14 to 41 s each on 4 vCPUs (Intel Xeon).", "PBEsol+U search for the lowest filling of the orbitals (16 atoms, 8 k-points, spin-polarised, light settings): 3.4 min on 4 vCPUs (Intel Xeon).", "Together these used 11 vCPU-hours."]}}